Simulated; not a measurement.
{"formula": "KEu2TaO6", "space_group": "C2/m", "property": "Mössbauer parameters", "of": {"nucleus": "151Eu"}, "method": {"name": "r²SCAN", "program": "dft", "known_error": "In our tests its isomer shifts missed 26 measured ones by 1.3 mm/s on average, of a range of 14."}, "notes": ["The parameters are for atoms at rest. Velocities are for the γ ray of 21.54 keV. The coupling is eQVzz, for the ground level's tabulated quadrupole moment Q of +903 mb (Stone, IAEA, INDC(NDS)-0833, 2021). A site's number counts its element's sites in the structure's order.", "The isomer shift is against EuF₃, from the density at the nucleus by a straight line that is fitted to the measured shifts of 26 sites. It spreads the shifts of Eu(II) about half as widely again as they are measured. For Eu(III) it has held only in oxides and a fluoride. Beside Cl and Br, r²SCAN left that ion partly divalent, and its shift 4 mm/s too low. We haven't compared this nucleus's calculated couplings with measured ones.", "Spin–orbit coupling is left out, which can move the gradients at and beside Eu and Ta. In our tests it moved some heavy elements' by next to nothing, and Bi's in Bi₂Se₃ by over half.", "The gradients are those of the magnetic state, whose order, uneven filling of the orbitals or slight distortion can give a site a gradient or an asymmetry that the structure's symmetry forbids.", "The line was fitted to shifts from −13.6 to +0.8 mm/s, so one outside that range may be further off.", "The remaining notes are on the crystal's structure and ground state.", "r²SCAN puts Eu's filled 4f levels too high, which narrows the gap of a compound of divalent Eu or closes it, and its volume can be 5% too small. It also binds trivalent Eu too weakly, by about 0.6 eV for each Eu atom beyond its usual error, in our test against measurement.", "Beside the open 4f shell of trivalent Ce, Eu or Yb, the gap in r²SCAN usually opens at the 4f levels, and was 4 to 8 times too narrow in our tests on five oxides.", "r²SCAN can choose the wrong magnetic order, or give one to a crystal that really has none."], "caution": "The crystal's structure or ground state is in some doubt; see the notes after the results.", "values": {"sites": {"Eu1": {"isomer_shift_mm_per_s": 0.8, "quadrupole_coupling_mm_per_s": null}, "Eu2": {"isomer_shift_mm_per_s": 1.3, "quadrupole_coupling_mm_per_s": null}}, "mean_isomer_shift_mm_per_s": 1.0}, "structure": {"cell": {"a": 12.433, "b": 5.634, "c": 8.64, "beta": 105.73}, "sites": [["K", "4i", 0.1153, 0, 0.4775], ["Eu", "4i", 0.1291, 0, 0.9299], ["Eu", "4i", 0.4121, 0, 0.7972], ["Ta", "4i", 0.3407, 0, 0.2952], ["O", "4g", 0, 0.2501, 0], ["O", "4i", 0.3268, 0, 0.5017], ["O", "8j", 0.0472, 0.2657, 0.7109], ["O", "8j", 0.2348, 0.2361, 0.1662]], "relaxed_in": "r²SCAN", "starting_structure": "a guess, made by putting other elements into another crystal's structure, and relaxing or resizing it with learned potentials"}, "ground_state": {"method": "r²SCAN", "program": "dft", "energy_above_hull_meV_per_atom": 2, "magnetic_order": "ferromagnetic", "kind_of_order_is_decided_in_this_method": false}, "notes_on_the_results": {"notes": ["At Eu1 the calculation gives a quadrupole coupling eQVzz of −2.57 mm/s, from Vzz = −2.04 along b and η = 0.88, with Vzz in 10²¹ V/m².", "At Eu2 the calculation gives a quadrupole coupling eQVzz of +6.00 mm/s, from Vzz = +4.77 along b and η = 0.70, with Vzz in 10²¹ V/m².", "No quadrupole coupling is given as a value, since the f shell isn't half full, and this calculation can't be relied on for which of its orbitals are filled.", "No hyperfine field is given, since in our tests at Eu and Gd its contact part was 3 to 8 times the whole measured field.", "The remaining notes are on the crystal's structure and ground state.", "Its Eu has a moment of about 6 μB, which marks it as trivalent, or nearly so. The real trivalent ion has no moment in its ground state, since its orbital moment, which is left out here, cancels its spin. r²SCAN also puts its one empty majority-spin 4f level at or just above the Fermi level, which closes any real gap or makes it far too narrow.", "The magnetic order is undecided, since the lowest states are too close to rank with confidence."]}, "run_times": {"this_property": ["r²SCAN single point with electric field gradients (20 atoms, 162 k-points, spin-polarised): 2.6 min on 16 vCPUs (Intel Xeon)."]}}